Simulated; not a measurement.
{"formula": "K3PbNp3S8", "space_group": "R-3m", "property": "Bader charges", "method": {"name": "r²SCAN+rVV10, with Bader's analysis of the density", "program": "our DFT code", "known_error": "In our tests on over 100 crystals, our DFT code's and VASP's mean charges of an element differed by 0.01 e in the median, and by about 0.3 e at most, in perchlorates, where our DFT code's match a calculation with all the electrons."}, "notes": ["Sites are numbered by element in the order of the structure's list, and are given only where an element's atoms differ by 0.05 e or more.", "A Bader charge is not an oxidation state: in a salt it's usually smaller, and in an alloy it also counts how the atoms share the space.", "Our own script averages the atoms' charges, and gives any maximum of the density on a bond between two like atoms of a non-metal or metalloid to those atoms.", "Electrons between the atoms, as in an electride, count as an atom's unless the density has a maximum there.", "The values leave out spin–orbit coupling.", "The remaining notes are on the crystal's structure and ground state.", "A partly filled 5f shell has several states in r²SCAN, and a calculation can end in one that is up to 0.1 eV per atom above the lowest, with another gap and another ranking of the magnetic orders.", "The ground state's moments on neptunium are the spins alone, without the orbital moments that spin–orbit coupling brings. The real moments on neptunium, and their order, may be quite different, or they may vanish.", "r²SCAN puts the filled 5f levels of neptunium too high and the empty ones too low, which can close a gap, and then makes its magnetic order unreliable.", "r²SCAN+rVV10 can give a metal moments that are too large, or that the real one lacks, and can choose the wrong order."], "caution": "The crystal's structure or ground state is in some doubt; see the notes after the results.", "values": {"mean_charges_e": {"K": 0.82, "Pb": 1.0, "Np": 2.0, "S": -1.18}, "charges_of_unlike_sites_e": {"S1": -1.27, "S2": -1.15}, "mean_basin_volumes_Å3": {"K": 21.7, "Pb": 24.2, "Np": 20.0, "S": 33.4}}, "structure": {"cell": {"a": 8.213, "c": 21.608}, "sites": [["K", "9d", 0.5, 0, 0.5], ["Pb", "3a", 0, 0, 0], ["Np", "9e", 0.5, 0, 0], ["S", "6c", 0, 0, 0.2644], ["S", "18h", 0.1555, 0.8445, 0.5988]], "relaxed_in": "r²SCAN+rVV10", "starting_structure": "a calculated one from the Alexandria database"}, "ground_state": {"method": "r²SCAN+rVV10", "program": "our DFT code", "energy_above_hull_meV_per_atom": 38, "magnetic_order": "ferromagnetic", "kind_of_order_is_decided_in_this_method": false}, "notes_on_the_results": {"notes": ["The remaining notes are on the crystal's structure and ground state.", "The magnetic order is undecided, since the lowest states are too close to rank with confidence.", "The gap depends on the order: in r²SCAN+rVV10 and on the same k-points, another state, with opposed spins and no net moment, has a gap of 0.38 eV."]}, "run_times": {"this_property": ["Our DFT code, r²SCAN+rVV10 single point with Bader charges (15 atoms, 400 k-points, spin-polarised): 2.9 min on 16 vCPUs (Intel Xeon)."]}}